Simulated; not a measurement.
{"fragment": "Si2H6", "formula": "Si2H6", "face": "Ti₅Si₃(0001)", "about": "Part of a network of reactions for the thermal atomic layer deposition of Ti5Si3 on itself. The slab was cut from the crystal at rev-vdW-DF2's lattice (a = 7.444, c = 5.105 Å), and is 7.7 Å thick, with its lowest 53% of atoms held and Si and Ti outermost. In rev-vdW-DF2 it had the lowest surface energy of 13 endings of 3 low-index faces that aren't polar, each in its smallest cell, at chemical potentials midway between those of the film's equilibria with its two neighbouring solids. It's a magnet in rev-vdW-DF2, with up to 0.3 μB on an atom, and the learned potentials that proposed its structures take no spin. In rev-vdW-DF2's tests of this slab with Cl, CO and an adatom, a finer k-mesh than the energies' moved an energy of adsorption by up to 0.005 eV (0.2%), and more held layers by 0.08 eV (3.8%), where the percentages are of those energies' mean size. The moments lie in the slab's held underside, and the calculated crystal has none. They vary by a few μB a cell with the method and the k-mesh, at little cost in energy. r²SCAN+rVV10 would make the clean slab a stronger magnet, and 10 meV an atom lower than without spin, but that state isn't used.", "method": "Plane-wave PAW DFT. rev-vdW-DF2 made the structures and vibrations, from starts that learned potentials proposed, and r²SCAN+rVV10, optB88-vdW and RPBE are single points on those structures. optB88-vdW is close kin to rev-vdW-DF2, so their agreement shows little, and RPBE has no dispersion, so it binds large fragments too weakly. A star marks what is adsorbed. Each fragment is alone in its cell on a clean face, where a film that grows is crowded and rough. Energies are electronic, with no zero-point energy unless they say so. The slab is Ti54Si36, with its lowest 48 atoms held, in a cell of 1.44 nm² by 25 Å, with a dipole correction. Its k-mesh is 2×2 shifted for structures and 3×3 shifted for energies, which are extrapolated from a Gaussian smearing of 0.2 eV. Each energy had a search for lower electronic states. rev-vdW-DF2's also tested for a magnet, and the other methods have spin only where it found one. Free molecules and solids were relaxed in rev-vdW-DF2 too, in cells and meshes of their own, and each method has one cutoff for them and the slab. Atoms count as bonded within 1.22 times the sum of their covalent radii plus 0.1 Å, and hollows of different stacking aren't told apart. Wavenumbers are with the slab held still, so by the reduced mass the stretch of a bond to one of its atoms is too low, by up to about half where that atom is much the lighter.", "search": "The learned potential PET-MAD relaxed 40 starts, which were made by bringing the free molecule down onto the face, and as that could put its centre on the slab, 24 more that were docked. It then tried 16 changes to the lowest. Another learned potential relaxed 96 more starts. DFT relaxed 3 of the proposed structures.", "known_errors": ["Against 9 binding energies of H, O and small molecules on Ru, Rh and Ir, derived from measurements, the mean absolute error was 0.33 eV (29% of the mean size) in rev-vdW-DF2, 0.49 (43%) in r²SCAN+rVV10, 0.33 (29%) in optB88-vdW and 0.29 (25%) in RPBE. In rev-vdW-DF2, all of them were too strong. RPBE's error is mostly that of NH₃ and two alkanes, which it binds too weakly or not at all. In rev-vdW-DF2, 7 differences between them of over 0.2 eV (0.61 on average) were 25% off, and 100% had the right sign. So rev-vdW-DF2 missed our pass mark (0.2 eV and 25%, with differences under 50% off and 85% right in sign). Trends between faces are barely tested. No measured case had a halogen, a precursor or a large ligand, or was on Mo or a compound.", "A random 75 early fragments were searched again, about three times as hard and from another seed. In rev-vdW-DF2 that found a state over 0.1 eV lower (3% of a mean formation energy) in 6 of them, by at most 0.8 eV. The larger ones among them had had about 50 to 65 starts on PET-MAD, where later ones have 112."], "first_starts_that_became_something_else_on_PET-MAD": {"SiH3SiH2* + H*": 20}, "adsorption_energy_eV": {"reaction": "Si2H6(g) → Si2H6*", "rev-vdW-DF2": -2.52, "r²SCAN+rVV10": -2.66, "optB88-vdW": -2.42, "RPBE": -1.68, "range": "0.98 eV, 42% of their mean size (0.24 eV without RPBE)", "signs": "agree"}, "formation_energy_eV": {"reaction": "2 SiH4(g) → Si2H6* + H2(g)", "rev-vdW-DF2": -2.41, "r²SCAN+rVV10": -2.54, "optB88-vdW": -2.29, "RPBE": -1.56, "range": "0.98 eV, 45% of their mean size (0.25 eV without RPBE)", "signs": "agree"}, "desorption": {"about": "Whole, by detailed balance with an ideal gas, assuming that every collision sticks with no barrier, on 15 sites a nm². It may react sooner. The adsorbate's atoms vibrate harmonically on a rigid slab, with imaginary modes and those under 50 cm⁻¹ raised to that, which understates the entropy of what is loosely bound.", "°C": [200, 300, 400], "rev-vdW-DF2_zero_point_change_on_adsorbing_eV": -0.02, "free_energy_of_adsorption_at_10_Pa_eV": {"rev-vdW-DF2": [-1.31, -1.06, -0.81], "r²SCAN+rVV10": [-1.45, -1.2, -0.94], "optB88-vdW": [-1.21, -0.95, -0.7], "RPBE": [-0.47, -0.21, 0.04]}, "log10_rate_constant_per_s": {"rev-vdW-DF2": [-10.0, -5.3, -2.1], "r²SCAN+rVV10": [-11.4, -6.5, -3.1], "optB88-vdW": [-8.9, -4.4, -1.3], "RPBE": [-1.0, 2.1, 4.2], "range": [10.4, 8.6, 7.3], "range_without_RPBE": [2.5, 2.1, 1.8]}}, "in_rev-vdW-DF2": {"bonded": "Si to 3 Ti; H to 1 Ti (×3)", "bonds_to_the_slab_Å": {"Si1–Ti(s)": [2.6, 2.6, 2.6], "H2–Ti(s)": [1.86], "H3–Ti(s)": [1.86], "H4–Ti(s)": [1.87]}, "own_bonds_Å": {"Si1–H2": 1.66, "Si1–H3": 1.66, "Si1–H4": 1.66, "Si1–Si5": 2.35, "Si5–H6": 1.5, "Si5–H7": 1.49, "Si5–H8": 1.5}, "bader_charge_e": "not given, as its basins were doubtful", "work_function_eV": {"clean": 4.54, "with_it": 4.69}, "d_band_centre_of_the_bonded_atoms_when_clean_eV": 0.95, "moment_of_the_cell_μB": {"clean": 2.07, "with_it": 3.11}, "largest_move_of_a_slab_atom_Å": 0.1, "wavenumbers_cm-1": "56 60 133 188 209 210 404 405 470 492 494 502 840 913 914 1243 1291 1293 1311 1314 1314 2138 2154 2155", "poses_and_their_eV_above_it_on_the_structures_mesh": [["Si to 3 Ti; H to 1 Ti (×3)", 0.0], ["Si to 3 Ti; H to 1 Ti (×3); Si to 1 Ti", 0.07], ["H to 1 Ti (×3); Si to 1 Si and 2 Ti", 0.58]], "structure_Å": "Si1 0.00 0.00 1.73; H2 -1.44 0.83 1.71; H3 0.00 -1.66 1.71; H4 1.44 0.83 1.71; Si5 0.00 -0.01 4.08; H6 -1.23 -0.69 4.59; H7 1.20 -0.74 4.59; H8 0.03 1.40 4.60; Ti(s) 0.00 -1.80 -0.15; Ti(s) -1.56 0.90 -0.15; Ti(s) 1.56 0.90 -0.15"}, "doubts": ["Some of these results are doubtful; see the notes after them."], "notes_on_the_results": {"doubts": ["It has no spin in r²SCAN+rVV10, which would make the slab a stronger magnet. Its energy includes rev-vdW-DF2's change with spin less the clean slab's, of -0.02 eV.", "It had the program's warning on its electronic state: unconfirmed state."]}, "run_times": ["a search for a fragment's poses with the learned potential PET-MAD (98 atoms): 432 s on 16 vCPUs (Intel Xeon).", "relaxations with a learned potential, and not DFT (98 atoms): 28 s on one shared H100.", "rev-vdW-DF2 relaxation of a slab, 4 runs (90 to 98 atoms): 360 to 2,256 s each on 16 vCPUs (AMD EPYC, Intel Xeon).", "rev-vdW-DF2 single point on a slab, with a search for lower electronic states, 6 runs (90 to 98 atoms): 38 to 9,352 s each on 16 vCPUs (AMD EPYC, Intel Xeon).", "r²SCAN+rVV10 single point on a slab, with a search for lower electronic states, 2 runs (90 to 98 atoms): 334 to 668 s each on 16 vCPUs (Intel Xeon).", "optB88-vdW single point on a slab, with a search for lower electronic states, 2 runs (90 to 98 atoms): 889 to 1,365 s each on 16 vCPUs (AMD EPYC, Intel Xeon).", "RPBE single point on a slab, with a search for lower electronic states, 2 runs (90 to 98 atoms): 1,175 to 1,204 s each on 16 vCPUs (AMD EPYC, Intel Xeon).", "rev-vdW-DF2 force constants of an adsorbate by finite differences in the DFT code, 2 runs (98 atoms): 1,059 to 1,478 s each on 16 vCPUs (AMD EPYC, Intel Xeon)."]}